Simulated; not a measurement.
{"formula": "SrLaMnSnO6", "space_group": "P1", "property": "relaxed structure and formation energy", "method": {"name": "r²SCAN+U (U = 1.7 eV on Mn)", "program": "dft", "known_error": "On oxides and halides with a U in our tests, it missed measured formation enthalpies by 0.03 eV per atom and volumes by 1% on average. Its competing phases and elements may have used any of our builds. Put on one zero, their energies agreed within 0.13 meV per atom in nine of ten, but about one magnetic run in fifty ended in another state."}, "notes": ["A learned potential took the relaxation's first steps, and DFT finished it. No distortion of lower symmetry was looked for, except any that an order of spins or orbitals brings, so the crystal may be unstable against one.", "The values with spin–orbit coupling rest on a further run, with no atom moved and the spins started along c. All the others leave it out.", "The hull is built from a list of measured and predicted phases of these elements, in the same method. Most of those were relaxed by a learned potential and then loosely by DFT, which in a few left the potential's cell as it was.", "The energies of the metals with a U, and of O₂, F₂ and Cl₂, each have a shift that is fitted to measured formation enthalpies.", "A label such as Sr1 counts that element's sites, in the structure's order.", "In our tests on oxides, the gap in r²SCAN with a U missed measured ones by 0.5 eV on average, and was about as often too wide as too narrow.", "r²SCAN+U can choose the wrong magnetic order, or give one to a crystal that really has none.", "With a U, an order of the d orbitals can distort a crystal far more than it really does."], "caution": "Some of these results are doubtful; see the notes after them.", "structure": {"cell": {"a": 5.713, "b": 5.761, "c": 7.825, "alpha": 89.38, "beta": 89.6, "gamma": 86.27}, "sites": [["Sr", "1a", 0, 0, 0], ["Sr", "1a", 0.4937, 0.5571, 0.5018], ["La", "1a", 0.007, 0.0736, 0.5006], ["La", "1a", 0.5118, 0.4932, 0.0029], ["Mn", "1a", 0.0031, 0.5335, 0.2507], ["Mn", "1a", 0.5003, 0.0294, 0.752], ["Sn", "1a", 0.5024, 0.0269, 0.2519], ["Sn", "1a", 0.9996, 0.536, 0.7509], ["O", "1a", 0.0853, 0.547, 0.0091], ["O", "1a", 0.1976, 0.8096, 0.7095], ["O", "1a", 0.2226, 0.8342, 0.2926], ["O", "1a", 0.2753, 0.3218, 0.289], ["O", "1a", 0.284, 0.2998, 0.7089], ["O", "1a", 0.4324, 0.0579, 0.9928], ["O", "1a", 0.5854, 0.0141, 0.5105], ["O", "1a", 0.7011, 0.7521, 0.7968], ["O", "1a", 0.7178, 0.7298, 0.2085], ["O", "1a", 0.7686, 0.2383, 0.2153], ["O", "1a", 0.7869, 0.2708, 0.7899], ["O", "1a", 0.9311, 0.5114, 0.4916]], "relaxed_in": "r²SCAN+U (U = 1.7 eV on Mn)", "before_relaxation": {"source": "a calculated one from the Alexandria database", "space_group": "Pc", "cell": {"a": 5.778, "b": 5.793, "c": 9.753, "beta": 125.67}, "sites": [["Sr", "2a", 0, 0.2216, 0], ["La", "2a", 0.4846, 0.2921, 0.4988], ["Mn", "2a", 0.7439, 0.2474, 0.2489], ["Sn", "2a", 0.2447, 0.245, 0.7488], ["O", "2a", 0.0038, 0.4744, 0.7909], ["O", "2a", 0.0965, 0.0402, 0.2953], ["O", "2a", 0.4165, 0.4804, 0.2068], ["O", "2a", 0.5006, 0.037, 0.7042], ["O", "2a", 0.577, 0.2803, 0.0088], ["O", "2a", 0.8957, 0.228, 0.4902]]}}, "values": {"formation_energy_eV_per_atom": -2.757, "energy_above_hull_meV_per_atom": 33, "band_gap_eV": 0.95, "gap_is_direct": false, "least_direct_gap_eV": 1.16, "density_g_per_cm3": 6.41, "volume_Å3_per_atom": 12.85, "magnetic_order": "ferromagnetic", "kind_of_order_is_decided_in_this_method": true, "net_moment_μB_per_formula_unit": 4.0, "formation_energy_with_spin_orbit_eV_per_atom": -2.755, "band_gap_with_spin_orbit_eV": 0.95, "dimensions_of_bonding": 3, "is_polar": true, "nearest_neighbours_Å": {"Mn–O": 1.93, "Sn–O": 2.02, "La–O": 2.42, "Sr–O": 2.5}, "neighbours": {"Sr1": "12 O (8 at 2.50 to 2.81 and 4 at 3.22 to 3.40 Å)", "Sr2": "12 O at 2.50 to 3.24 Å [distorted SrO₁₂ cuboctahedron]", "La1 and La2": "8 O at 2.42 to 2.92 Å [2 more O at 3.26 to 3.31 Å]", "Mn1 and Mn2": "6 O (4 at 1.93 to 1.95 and 2 at 2.23 to 2.25 Å) [MnO₆ octahedron, uneven bonds, angles 84 to 94°]", "Sn1 and Sn2": "6 O at 2.02 to 2.09 Å [SnO₆ octahedron, angles 85 to 93°]", "O1 and O7": "1 Mn at 1.95 Å, 1 Sn at 2.08 to 2.09 Å (Mn–O–Sn 152°), 1 La at 2.44 to 2.46 Å and 2 Sr (1 at 2.62 to 2.72 and 1 at 3.14 to 3.22 Å)", "O2 and O3": "1 Sn at 2.02 to 2.03 Å, 1 Mn at 2.23 to 2.24 Å, 1 La at 2.42 to 2.43 Å and 2 Sr at 2.70 to 2.76 Å", "O4 and O5": "1 Mn at 1.94 to 1.95 Å, 1 Sn at 2.08 to 2.09 Å (Mn–O–Sn 157°), 1 Sr at 2.53 to 2.54 Å and 2 La at 2.68 to 2.92 Å", "O6 and O12": "1 Mn at 1.93 Å, 1 Sn at 2.07 to 2.08 Å (Mn–O–Sn 155 to 156°), 1 Sr at 2.50 to 2.51 Å and 1 La at 2.53 to 2.58 Å", "O8 and O9": "1 Mn at 1.94 to 1.95 Å, 1 Sn at 2.07 to 2.08 Å (Mn–O–Sn 152°), 1 La at 2.47 to 2.48 Å and 2 Sr at 2.81 to 2.87 Å", "O10 and O11": "1 Sn at 2.03 Å, 1 Mn at 2.24 to 2.25 Å, 1 Sr at 2.50 to 2.52 Å and 2 La at 2.58 to 2.80 Å"}, "shortest_distances_of_other_pairs_Å": {"La–Mn": 3.27, "La–Sn": 3.3, "Sr–Mn": 3.31, "Sr–Sn": 3.32, "Sr–La": 3.85, "Mn–Sn": 3.89}, "lowest_mixture_of_other_formulas": [{"formula": "LaMnO3", "space_group": "Pnma", "share_of_atoms": 0.5, "formation_energy_eV_per_atom": -3.01, "structure_is_from": "the Materials Project"}, {"formula": "SrSnO3", "space_group": "Pnma", "share_of_atoms": 0.5, "formation_energy_eV_per_atom": -2.571, "structure_is_from": "the Materials Project"}], "energy_above_that_mixture_meV_per_atom": 33}, "notes_on_the_results": {"notes": ["The crystal's relaxation began in space group Pc with 20 atoms in the primitive cell, and didn't keep that symmetry.", "Through its 12 O, each Sr shares faces with 4 La, 4 Mn and 4 Sn, an edge with 1 La, and corners with 12 Sr and 1 La. Through its 8 O, each La shares faces with 4 Sr, 1 Mn and 1 Sn, edges with 1 Sr, 2 Mn and 2 Sn, and corners with 1 Sr, 4 La, 1 Mn and 1 Sn. Through its 6 O, each Mn shares faces with 4 Sr and 1 La, edges with 2 La, and corners with 1 La and 6 Sn. Through its 6 O, each Sn shares faces with 4 Sr and 1 La, edges with 2 La, and corners with 1 La and 6 Mn.", "The formation energy is relative to fcc Sr (ferromagnetic in r²SCAN, unlike the real metal; the moments lower that metal by about 8 meV per Sr atom), double hcp La, Mn's fitted energy, grey Sn and O₂'s fitted energy.", "Another structure of this formula, one from the Materials Project in space group Pc, lies 9 meV per atom above the crystal.", "The gap depends on the magnetic order: on the k-points of the final runs in r²SCAN+U, an order with opposed spins at +3.6 meV per Mn has a gap about 0.6 eV wider than the given order's.", "Occupations of the d shells' natural orbitals, out of 1 for each spin, with U = 1.7 eV on Mn: Mn2, majority 1.00 × 2, 0.99, 0.97, 0.45 and minority 0.24, 0.14, 0.09, 0.07 × 2; Mn1, majority 1.00, 0.99 × 2, 0.97, 0.45 and minority 0.24, 0.14, 0.09, 0.07 × 2.", "The electrons with a U may settle in several states, and this is the lowest that a search found in this cell. The orbitals with a U have less symmetry than the starting structure, and the atoms were free to follow.", "The band gap is indirect, from Γ to a point near k = (0.25, 0.24, 0.02). Both edges of the gap belong to the majority spin. The least direct gap within one spin lies at Γ. Here k is in the reciprocal axes of the conventional cell."]}, "run_times": {"relaxation_and_ground_state": ["The learned potential PET-OMat, first guess at the structure, which DFT may not use (20 atoms): 15 s on 4 vCPUs (AMD EPYC).", "r²SCAN+U single point, 2 runs (20 atoms, 36 k-points, spin-polarised): 20 to 32 s each on 4 vCPUs (AMD EPYC).", "r²SCAN+U single point, 57 runs (spin-polarised): from 12 s (20 atoms, 72 k-points, light settings) to 3.0 min (40 atoms, 96 k-points) on 16 vCPUs, summing to 38 min.", "r²SCAN+U search for the lowest filling of the orbitals, 2 runs (20 atoms, 12 k-points, spin-polarised, light settings): 16 to 40 s each on 4 vCPUs (AMD EPYC).", "r²SCAN+U search for the lowest filling of the orbitals (40 atoms, 8 k-points, spin-polarised, light settings): 28 s on 16 vCPUs (AMD EPYC).", "r²SCAN+U relaxation, 6 runs (spin-polarised): from 23 s (20 atoms, 36 k-points, 4 steps) to 4.2 min (40 atoms, 96 k-points, 4 steps) on 16 vCPUs (AMD EPYC), summing to 9.1 min.", "r²SCAN+U single point with band energies, 3 runs (20 atoms, spin-polarised): from 25 s (60 k-points, bands at 17 k-points) to 91 s (150 k-points, bands at 276 k-points) on 16 vCPUs (AMD EPYC), summing to 2.7 min.", "r²SCAN+U+SOC single point with band energies (20 atoms, 60 k-points, bands at 17 k-points): 4.5 min on 16 vCPUs (AMD EPYC).", "Together these used 15 vCPU-hours."]}}